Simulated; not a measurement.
{"formula": "SrY2O4", "space_group": "Pnma", "property": "surface energy and band edges", "of": {"face": "(1 0 0)", "termination": "half a plane of Sr, with O at 0.39 Å beneath it as cut"}, "method": {"name": "r²SCAN on a slab, with HSE06 for the band edges that are marked so", "program": "dft", "known_error": "In our tests on ten faces, ionisation energies were on average 0.4 eV off in HSE06 and 0.8 in r²SCAN, and up to 1.1 and 1.7 too low (MgO), and seven faces' affinities 0.3 and 0.4 eV off on average, and up to 0.9 and 1.2; the surface energy is untested."}, "notes": ["The band edges are the crystal's own, and leave out the face's states in the gap.", "The cut leaves half of one plane on each side, and a face that ends in a whole plane can have very different values.", "The cut breaks 19.7 Sr–O (2.61 to 2.89 Å) and 4.9 Y–O (2.26 Å) bonds per nm², for the two new faces together.", "The slab is bare and stoichiometric. A learned potential (PET-OMat) chose its cut and starting positions, from which r²SCAN relaxed it, with its middle held. A reconstruction may have been missed.", "The remaining notes are on the crystal's structure and ground state.", "The gap in r²SCAN is typically 20 to 30% too narrow, by our tests."], "values": {"surface_energy_J_per_m2": 1.19, "ionisation_energy_eV": 3.84, "electron_affinity_eV": -0.45, "ionisation_energy_hse06_eV": 4.5, "electron_affinity_hse06_eV": -0.81, "gap_at_face_eV": 2.69, "filled_surface_states_above_valence_top_eV": 0.29, "empty_surface_states_below_conduction_bottom_eV": 1.31, "tensile_surface_stress_averaged_over_directions_N_per_m": 0.2, "outer_atoms_move_out_from_slab_middle_A": {"Sr": -0.18}}, "structure": {"cell": {"a": 10.073, "b": 3.409, "c": 11.921}, "sites": [["Sr", "4c", 0.2472, 0.25, 0.1496], ["Y", "4c", 0.0769, 0.25, 0.3879], ["Y", "4c", 0.0771, 0.25, 0.8895], ["O", "4c", 0.075, 0.25, 0.5774], ["O", "4c", 0.2886, 0.25, 0.825], ["O", "4c", 0.3743, 0.25, 0.5199], ["O", "4c", 0.4855, 0.25, 0.2839]], "relaxed_in": "r²SCAN", "starting_structure": "a measured one from the Crystallography Open Database", "slab": {"atoms": 168, "thickness_A": 30.2, "surface_cell": {"a": 6.82, "b": 11.92, "gamma": 90.0}}}, "ground_state": {"method": "r²SCAN", "program": "dft", "energy_above_hull_meV_per_atom": 0, "magnetic_order": "none"}, "notes_on_the_results": {"notes": ["Relaxing forms new Sr–O bonds of 2.40 Å in place of severed ones.", "Another cut of this face gives 1.17 J/m²."]}, "run_times": {"this_property": ["The learned potential PET-OMat, first guess at the structure, which DFT may not use (28 atoms): 10 s on 4 vCPUs (Intel Xeon).", "The learned potential PET-OMat, screening and relaxations of candidate slabs, 4 runs: from 99 s (at most 128 atoms, 1 face) to 7.2 min (at most 128 atoms, 13 faces) on 16 vCPUs, summing to 15 min.", "r²SCAN relaxation in a fixed cell, 7 runs (cell with vacuum): from 49 s (28 atoms, 10 k-points, 8 steps) to 27 min (112 atoms, 6 k-points, 13 steps) on 16 vCPUs, summing to 70 min.", "r²SCAN single point, 5 runs (28 atoms): from 12 s (36 k-points) to 34 s (48 k-points) on 4 vCPUs (AMD EPYC), summing to 1.8 min.", "r²SCAN single point, 12 runs: from 13 s (56 atoms, 18 k-points) to 24 min (84 atoms, 12 k-points, cell with vacuum) on 16 vCPUs (AMD EPYC), summing to 55 min.", "r²SCAN single point with band energies, 3 runs (cell with vacuum): from 4.7 min (56 atoms, 12 k-points, bands at 23 k-points) to 33 min (168 atoms, 6 k-points, bands at 14 k-points) on 16 vCPUs (AMD EPYC), summing to 44 min.", "r²SCAN single point with band energies, 2 runs (28 atoms, bands at 1 k-point): 11 s (24 k-points) and 26 s (12 k-points) on 4 vCPUs (AMD EPYC).", "HSE06 single point with band energies (28 atoms, 12 k-points, bands at 1 k-point): 99 s on 16 vCPUs (Intel Xeon).", "HSE06 single point, 2 runs (8 k-points, cell with vacuum): 3.6 min (28 atoms) and 12 min (56 atoms) on 16 vCPUs (AMD EPYC).", "HSE06 single point (112 atoms, 4 k-points, cell with vacuum): 71 min on 32 vCPUs (AMD EPYC).", "r²SCAN single point, with its SCF unconverged (84 atoms, 12 k-points, cell with vacuum): 4.9 min on 16 vCPUs (AMD EPYC).", "Together these used 94 vCPU-hours.", "These runs were for 5 cuts of its faces together."]}}